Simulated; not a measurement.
{"formula": "K2BeSiSe4", "space_group": "Fddd", "property": "relaxed structure and formation energy", "method": {"name": "r²SCAN+rVV10", "program": "dft"}, "notes": ["A learned potential took the relaxation's first steps, and DFT finished it. No distortion of lower symmetry was looked for, except any that an order of spins or orbitals brings, so the crystal may be unstable against one.", "The hull is built from a list of measured and predicted phases of these elements, in the same method. Most of those were relaxed by a learned potential and then loosely by DFT, which in a few left the potential's cell as it was.", "The formation energy is relative to bcc K, hcp Be, diamond Si and trigonal Se.", "Our list of phases has no other structure of this formula, so none was compared.", "The gap in r²SCAN+rVV10 is typically 20 to 30% too narrow, by our tests."], "structure": {"origin_choice": 2, "cell": {"a": 5.635, "b": 13.182, "c": 23.44}, "sites": [["K", "16g", 0.125, 0.125, 0.306], ["Be", "8a", 0.125, 0.125, 0.125], ["Si", "8b", 0.125, 0.125, 0.625], ["Se", "32h", 0.1239, 0.2796, 0.428]], "relaxed_in": "r²SCAN+rVV10", "before_relaxation": {"source": "a calculated one from the Alexandria database", "space_group": "Fddd", "origin_choice": 2, "cell": {"a": 5.724, "b": 13.692, "c": 23.975}, "sites": [["K", "16g", 0.125, 0.125, 0.3069], ["Be", "8a", 0.125, 0.125, 0.125], ["Si", "8b", 0.125, 0.125, 0.625], ["Se", "32h", 0.1232, 0.2823, 0.4268]]}}, "values": {"formation_energy_eV_per_atom": -1.048, "energy_above_hull_meV_per_atom": 34, "cohesive_energy_eV_per_atom": 3.72, "band_gap_eV": 2.55, "gap_is_direct": false, "least_direct_gap_eV": 2.71, "density_g_per_cm3": 3.29, "volume_Å3_per_atom": 27.2, "magnetic_order": "none", "dimensions_of_bonding": 3, "is_polar": false, "nearest_neighbours_Å": {"Be–Se": 2.26, "Si–Se": 2.26, "K–Se": 3.49}, "neighbours": {"K": "8 Se at 3.49 to 3.54 Å", "Be": "4 Se at 2.26 Å [BeSe₄ tetrahedron, angles 103 to 113°]", "Si": "4 Se at 2.26 Å [SiSe₄ tetrahedron, angles 103 to 113°]", "Se": "1 Be at 2.26 Å, 1 Si at 2.26 Å and 4 K at 3.49 to 3.54 Å"}, "shortest_distances_of_other_pairs_Å": {"Be–Si": 2.82, "K–Be": 3.93, "K–Si": 3.93}, "lowest_mixture_of_other_formulas": [{"formula": "K2SiSe3", "space_group": "P-1", "share_of_atoms": 0.75, "formation_energy_eV_per_atom": -1.129, "structure_is_by_analogy": true}, {"formula": "BeSe", "space_group": "F-43m", "share_of_atoms": 0.25, "formation_energy_eV_per_atom": -0.943, "structure_is_from": "the Materials Project"}], "energy_above_that_mixture_meV_per_atom": 34}, "notes_on_the_results": {"notes": ["Through its 4 Se, Be shares edges with 2 Si. Through its 4 Se, Si shares edges with 2 Be. That count leaves out K.", "No moments survive from a start with parallel spins.", "The band gap is indirect, from Γ to a point near k = (0.32, 0.92, 0.94). The least direct gap lies at a point near k = (0.52, 0.1, 0). Here k is in the reciprocal axes of the conventional cell."], "on_the_method": {"known_error": "On compounds with a large volume per atom in our tests, it missed measured formation enthalpies by 0.06 eV per atom and volumes by 1.7% on average. Its competing phases and elements may have used any of our builds. Put on one zero, their energies agreed within 0.13 meV per atom in nine of ten, but about one magnetic run in fifty ended in another state."}}, "run_times": {"relaxation_and_ground_state": ["The learned potential PET-MAD, first guess at the structure, which DFT may not use (16 atoms): 13 s on 4 vCPUs (Intel Xeon).", "r²SCAN+rVV10 single point (16 atoms, 20 k-points, spin-polarised): 28 s on 4 vCPUs (Intel Xeon).", "r²SCAN+rVV10 single point (16 atoms, 120 k-points): 6 s on 16 vCPUs (AMD EPYC).", "r²SCAN+rVV10 relaxation (16 atoms, 20 k-points, 5 steps): 6 s on 16 vCPUs (AMD EPYC).", "r²SCAN+rVV10 single point with band energies, 3 runs (16 atoms, 20 k-points): from 6 s (bands at 42 k-points) to 13 s (bands at 30 k-points) on 16 vCPUs, summing to 31 s.", "Together these used 14 vCPU-minutes."]}}